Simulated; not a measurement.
{"material": "amorphous SiO₂/largely crystalline HfO₂ with an oxide layer of 50% W and 50% Yb, at 10.9×10¹⁴ cations/cm²", "family": "thinner and thicker dipole layers between amorphous silica and largely crystalline hafnia", "design": {"dopant": "Yb", "codopant": "W", "share": 50, "cations": 12}, "added_cations_1e14_per_cm2": {"W": 5.44, "Yb": 5.44}, "method": "Learned potentials made this structure. NEP89 quenched the two films, and PET-MAD relaxed them, and then, with every mass set to 25 u, melted the middle of the stack at 5000 K, held it at 3200 K for 4.5 ps, cooled it to 1400 K in 9 ps and then to 100 K, and relaxed it. r²SCAN in VASP at 420 eV (PAW, Γ point, dipole correction) then relaxed it for up to 12 steps, towards 0.12 eV/Å. Atoms tagged 0 stayed where the potentials put them, and those tagged 2 moved as one body. A threshold shift is the vacuum step of a blank, which is the same stack with a layer of HfO₂, less this stack's. The learned potential is poor for open 4f shells, so it melted Lu in place of Yb, and only the DFT relaxation tells the two apart. There Yb is trivalent, with its 4f electrons held in the core, so their levels are left out of the gap. Our DFT code has no PAW file of Eu, Gd or Yb with 4f in the core, so VASP calculated these cells. The undoped ones are our DFT code's. The blank's layer has as many cations as this one. What HSE06 adds to the blank is taken from a blank with eight. No cell was tested for whether bonds still join the silica to the hafnia.", "check_against_measurements": "At this dose the method failed its check. With La, Al and Y, mean shifts from the blank were 0.37 V off, where predicting no shift gives 0.29, though the three came out in the measured order. From the stack with no layer, which wasn't the check's zero, they were 0.20 V off. The measured values were interpolated or scaled from other doses, and the other elements and quantities are unchecked at this one. No measured shift was compared for W. No measured shift was compared for Yb.", "limits": "There is no silicon channel, gate metal or fixed charge, and the layer was put at the interface by hand. The potentials have no explicit long-range electrostatics. PET-MAD's energies favour large dipoles more than r²SCAN's do, so it probably exaggerates differences between layers. The slab's free faces can set its gap. The melt's height is fixed by an assumed volume for each oxide, which the added thickness mostly repeats.", "note": "This is one small glass. Its step scatters from glass to glass by 0.6 to 1.2 V, depending on the layer, so only the mean of many is a prediction. A state's shares are of its weight inside VASP's PAW spheres, and another division would give other shares.", "zero_of_the_shifts": "The blank only adds HfO₂ to HfO₂, which should shift nothing, yet its vacuum step lies 0.41 ± 0.05 V from that of the stack with no layer, for an unknown cause. So the zero of these shifts is unsure by about that much, and those from the blank were mostly more negative than the measured ones. This layer's mean shift is negative from the blank and positive from the stack with no layer, so the calculation doesn't show which way it moves a threshold.", "threshold_shift_of_all_cells_V": {"mean": -0.281, "standard_error": 0.092, "cells": 128, "mean_from_the_stack_with_no_layer": 0.129}, "r2SCAN": {"vacuum_step_hafnia_less_silica_eV": -2.344, "slab_gap_eV": 2.017, "highest_filled_state_shares": {"Si": 0.01, "O": 0.95, "Hf": 0.0, "W": 0.0, "Yb": 0.04}, "lowest_empty_state_shares": {"Si": 0.01, "O": 0.24, "Hf": 0.01, "W": 0.72, "Yb": 0.02}, "threshold_shift_V": 0.619, "largest_force_left_eV_per_angstrom": 0.136, "dopants": {"W": {"effective_coordination_number": 4.76, "oxygen_bond_angstrom": 1.862, "share_of_its_oxygens_on_Si": 0.27, "share_of_its_oxygens_on_Hf": 0.27}, "Yb": {"effective_coordination_number": 5.14, "oxygen_bond_angstrom": 2.174, "share_of_its_oxygens_on_Si": 0.39, "share_of_its_oxygens_on_Hf": 0.45}}, "Si_O_Si_bridges": 40, "oxygens_on_one_Si": 16, "O_O_bonds": 0}, "structure_from_the_learned_potentials": {"cell_angstrom": [10.5, 10.5, 32.0], "elements": "Si Si O O O O Si Si O Si Si Si O O Si O O O O O Si Si Si O Si Si O O Si Si O Si O O O O O Si Si O O O O O O O O O O O Si O Si O O O Si O O O Si O O O O O O O O Si Si O O O O O O O O Hf Hf O Hf Hf O O Hf O O Hf Hf O O O Hf O O O O O O O Hf O O Hf Hf Hf Hf O O Hf Hf O O O Hf Hf O O O O O O Hf O O Hf Hf O O O O Hf O O Hf O O O Hf O Hf O O W O Yb Yb Yb O O O Yb O Yb O W O O O O O O O W O O O O O O O Yb O O O O W W W O O", "tags": "010100010111011111010101011000001110111100011011101101011010000110011010122222112222222112211212121211111112222112212221112122121212211111221111111111111111111111111111111111111111111", "positions_angstrom": [[0.085, 1.847, 6.555], [1.004, 8.09, 9.563], [5.733, 1.923, 9.217], [10.25, 2.292, 12.766], [9.48, 2.924, 5.923], [9.494, 8.159, 6.494], [8.336, 3.964, 6.55], [10.075, 0.746, 13.282], [6.788, 7.422, 6.265], [3.329, 4.051, 11.589], [6.852, 1.4, 10.265], [2.025, 6.264, 14.938], [6.843, 3.628, 5.976], [0.704, 6.261, 13.999], [4.361, 6.432, 12.948], [3.586, 5.703, 11.706], [5.092, 0.383, 13.738], [1.034, 1.296, 10.74], [8.656, 5.58, 6.446], [8.273, 0.472, 17.93], [0.212, 9.227, 6.846], [0.53, 2.716, 11.385], [4.4, 2.756, 8.822], [7.402, 4.058, 12.936], [8.275, 7.118, 6.926], [8.723, 7.071, 10.047], [1.253, 9.013, 10.861], [4.267, 8.167, 5.483], [3.259, 9.254, 6.233], [3.869, 7.798, 8.602], [1.657, 8.867, 6.122], [5.261, 3.991, 6.237], [1.582, 5.277, 16.196], [7.941, 5.915, 10.91], [9.572, 4.992, 15.546], [4.216, 2.88, 5.612], [2.138, 7.748, 15.607], [7.835, 9.593, 11.686], [8.19, 2.037, 18.466], [3.735, 3.456, 10.111], [1.594, 2.156, 6.005], [10.28, 0.24, 6.358], [2.362, 7.375, 9.03], [4.749, 8.013, 9.907], [1.73, 3.744, 11.725], [8.092, 7.309, 8.547], [8.321, 1.606, 9.635], [3.253, 0.097, 11.422], [6.521, 1.834, 11.732], [3.715, 9.208, 7.804], [7.46, 5.558, 12.471], [8.576, 8.405, 10.947], [5.203, 6.975, 6.162], [5.951, 6.154, 12.823], [8.313, 3.641, 8.131], [8.879, 0.088, 12.349], [1.675, 10.471, 11.468], [0.012, 2.103, 8.156], [10.348, 6.954, 9.833], [4.516, 6.73, 7.602], [3.172, 1.799, 6.282], [5.078, 5.465, 5.537], [3.427, 1.845, 7.893], [8.589, 6.343, 13.362], [10.039, 3.436, 10.303], [3.462, 0.288, 5.726], [4.916, 3.97, 7.849], [6.82, 10.222, 10.504], [3.448, 5.951, 14.263], [9.313, 2.744, 9.024], [9.65, 6.406, 14.54], [0.502, 9.185, 8.464], [10.16, 7.681, 19.968], [4.332, 4.359, 24.704], [1.856, 2.604, 26.462], [4.664, 6.109, 26.516], [9.914, 2.602, 26.516], [1.856, 6.106, 26.462], [2.219, 9.477, 20.683], [7.467, 4.364, 22.212], [3.222, 9.606, 24.989], [7.104, 9.607, 26.46], [5.81, 7.855, 26.09], [0.558, 4.351, 26.091], [4.332, 0.857, 24.705], [1.804, 7.856, 24.503], [0.557, 7.852, 26.09], [5.86, 5.564, 21.656], [5.787, 9.002, 18.476], [0.56, 0.852, 26.092], [8.472, 9.605, 24.989], [0.504, 4.459, 21.647], [6.606, 2.498, 18.442], [9.584, 0.853, 24.704], [2.224, 4.377, 22.386], [7.055, 7.852, 24.503], [3.026, 9.497, 22.979], [1.856, 9.604, 26.462], [8.192, 9.958, 22.725], [7.106, 6.108, 26.463], [5.621, 5.048, 16.402], [2.482, 6.44, 20.524], [4.284, 5.83, 20.168], [8.49, 4.823, 20.517], [3.63, 1.52, 18.842], [2.292, 7.746, 22.15], [4.89, 2.584, 20.247], [3.221, 6.108, 24.989], [5.807, 0.855, 26.091], [4.664, 9.605, 26.516], [7.102, 2.604, 26.461], [8.773, 6.413, 19.293], [6.154, 0.59, 22.54], [9.915, 6.103, 26.514], [1.804, 4.355, 24.506], [6.962, 9.854, 15.347], [8.471, 2.602, 24.99], [8.472, 6.103, 24.988], [4.662, 2.608, 26.517], [4.52, 6.77, 18.284], [2.789, 2.523, 22.957], [5.604, 9.314, 22.754], [9.582, 4.351, 24.705], [0.705, 1.77, 21.246], [3.222, 2.607, 24.989], [7.054, 0.854, 24.504], [8.532, 2.578, 22.809], [5.807, 4.356, 26.092], [7.613, 9.626, 19.349], [7.052, 4.357, 24.506], [7.656, 7.931, 20.787], [1.804, 0.857, 24.504], [9.583, 7.854, 24.702], [9.558, 8.413, 21.871], [2.438, 0.683, 16.317], [8.094, 6.27, 22.858], [2.136, 0.67, 22.311], [0.461, 7.222, 22.382], [4.333, 7.857, 24.702], [9.914, 9.603, 26.515], [9.454, 1.014, 21.81], [0.265, 10.022, 22.47], [6.363, 7.485, 22.334], [4.755, 7.737, 20.954], [10.162, 5.33, 18.329], [0.141, 4.246, 16.815], [6.149, 2.743, 21.783], [0.74, 9.386, 19.204], [4.292, 9.649, 20.067], [4.865, 9.393, 11.343], [3.196, 6.097, 22.933], [4.146, 0.922, 21.425], [3.635, 3.075, 16.749], [10.354, 3.556, 19.973], [8.731, 2.033, 20.031], [5.944, 2.698, 13.464], [8.082, 8.131, 18.005], [2.433, 9.334, 16.5], [9.212, 3.068, 17.721], [1.489, 3.569, 18.435], [7.048, 5.932, 18.327], [9.428, 7.685, 15.435], [6.713, 9.046, 12.761], [4.912, 4.166, 18.907], [4.176, 3.422, 12.781], [6.092, 7.322, 17.608], [6.01, 7.572, 15.88], [9.385, 10.002, 20.322], [2.926, 9.083, 18.173], [4.122, 9.357, 15.645], [6.131, 2.502, 15.75], [6.392, 0.246, 20.487], [0.621, 9.361, 16.991], [9.023, 9.601, 16.098], [0.878, 2.706, 16.257], [1.023, 0.99, 18.566], [3.61, 3.946, 20.941], [9.689, 0.528, 14.807], [5.38, 3.476, 17.045], [2.218, 2.001, 17.72], [5.568, 9.356, 14.398], [4.38, 8.1, 13.14], [0.99, 10.477, 12.966]]}, "structure_after_r2SCAN": {"cell_angstrom": [10.5, 10.5, 32.0], "elements": "Si Si O O O O Si Si O Si Si Si O O Si O O O O O Si Si Si O Si Si O O Si Si O Si O O O O O Si Si O O O O O O O O O O O Si O Si O O O Si O O O Si O O O O O O O O Si Si O O O O O O O O Hf Hf O Hf Hf O O Hf O O Hf Hf O O O Hf O O O O O O O Hf O O Hf Hf Hf Hf O O Hf Hf O O O Hf Hf O O O O O O Hf O O Hf Hf O O O O Hf O O Hf O O O Hf O Hf O O W O Yb Yb Yb O O O Yb O Yb O W O O O O O O O W O O O O O O O Yb O O O O W W W O O", "tags": "010100010111011111010101011000001110111100011011101101011010000110011010122222112222222112211212121211111112222112212221112122121212211111221111111111111111111111111111111111111111111", "positions_angstrom": [[0.085, 1.847, 6.555], [1.014, 8.096, 9.556], [5.733, 1.923, 9.217], [10.297, 2.383, 12.689], [9.48, 2.924, 5.923], [9.494, 8.159, 6.494], [8.336, 3.964, 6.55], [10.133, 0.839, 13.18], [6.788, 7.422, 6.265], [3.356, 4.116, 11.542], [6.854, 1.346, 10.217], [2.094, 6.451, 14.743], [6.843, 3.628, 5.976], [0.783, 6.398, 13.792], [4.452, 6.509, 12.814], [3.652, 5.758, 11.606], [5.063, 0.408, 13.686], [1.07, 1.357, 10.684], [8.656, 5.58, 6.446], [8.392, 0.706, 17.76], [0.212, 9.227, 6.846], [0.579, 2.792, 11.312], [4.4, 2.756, 8.822], [7.386, 3.989, 12.75], [8.275, 7.118, 6.926], [8.767, 7.039, 10.005], [1.248, 9.045, 10.847], [4.267, 8.167, 5.483], [3.259, 9.254, 6.233], [3.869, 7.798, 8.602], [1.657, 8.867, 6.122], [5.261, 3.991, 6.237], [1.689, 5.476, 16.019], [7.97, 5.862, 10.804], [9.68, 5.149, 15.381], [4.216, 2.88, 5.612], [2.146, 7.941, 15.396], [7.956, 9.612, 11.57], [8.32, 2.262, 18.286], [3.751, 3.459, 10.104], [1.594, 2.156, 6.005], [10.28, 0.24, 6.358], [2.362, 7.375, 9.03], [4.746, 8.052, 9.912], [1.759, 3.834, 11.672], [8.092, 7.309, 8.547], [8.336, 1.652, 9.7], [3.278, 0.137, 11.326], [6.381, 1.571, 11.711], [3.715, 9.208, 7.804], [7.492, 5.51, 12.346], [8.66, 8.341, 10.963], [5.203, 6.975, 6.162], [6.027, 6.17, 12.733], [8.313, 3.641, 8.131], [8.985, 0.131, 12.22], [1.7, 10.516, 11.399], [0.012, 2.103, 8.156], [10.389, 6.926, 9.804], [4.516, 6.73, 7.602], [3.172, 1.799, 6.282], [5.078, 5.465, 5.537], [3.427, 1.845, 7.893], [8.63, 6.283, 13.23], [10.069, 3.498, 10.249], [3.462, 0.288, 5.726], [4.916, 3.97, 7.849], [6.962, 10.16, 10.334], [3.532, 6.088, 14.144], [9.313, 2.744, 9.024], [9.73, 6.519, 14.336], [0.502, 9.185, 8.464], [10.257, 7.956, 19.762], [4.461, 4.684, 24.416], [1.985, 2.928, 26.173], [4.794, 6.433, 26.227], [10.043, 2.926, 26.228], [1.985, 6.431, 26.174], [2.365, 9.806, 20.455], [7.587, 4.664, 21.949], [3.351, 9.93, 24.7], [7.234, 9.932, 26.172], [5.939, 8.179, 25.802], [0.687, 4.676, 25.803], [4.461, 1.181, 24.416], [1.933, 8.181, 24.215], [0.686, 8.177, 25.802], [5.997, 5.869, 21.381], [5.927, 9.265, 18.229], [0.689, 1.177, 25.803], [8.602, 9.929, 24.7], [0.686, 4.785, 21.364], [6.751, 2.772, 18.28], [9.713, 1.178, 24.415], [2.376, 4.696, 22.131], [7.184, 8.177, 24.215], [3.169, 9.823, 22.718], [1.985, 9.929, 26.173], [8.356, 10.238, 22.509], [7.235, 6.432, 26.175], [5.95, 5.147, 16.108], [2.648, 6.808, 20.236], [4.418, 6.146, 19.9], [8.644, 5.096, 20.294], [3.831, 1.757, 18.603], [2.444, 8.08, 21.873], [4.989, 2.896, 20.007], [3.35, 6.433, 24.701], [5.936, 1.18, 25.803], [4.793, 9.93, 26.227], [7.231, 2.929, 26.172], [8.925, 6.674, 19.068], [6.209, 0.9, 22.272], [10.044, 6.427, 26.225], [1.934, 4.68, 24.217], [7.08, 10.031, 15.225], [8.6, 2.927, 24.701], [8.601, 6.428, 24.7], [4.791, 2.933, 26.228], [4.607, 7.001, 17.97], [2.926, 2.839, 22.683], [5.749, 9.614, 22.524], [9.711, 4.676, 24.416], [0.805, 2.064, 21.059], [3.351, 2.932, 24.7], [7.183, 1.179, 24.216], [8.666, 2.902, 22.548], [5.936, 4.681, 25.804], [7.75, 9.861, 19.16], [7.181, 4.681, 24.217], [7.788, 8.225, 20.576], [1.934, 1.182, 24.216], [9.712, 8.179, 24.413], [9.693, 8.678, 21.67], [2.615, 0.857, 16.113], [8.225, 6.577, 22.596], [2.26, 0.976, 22.048], [0.636, 7.522, 22.117], [4.462, 8.182, 24.414], [10.043, 9.927, 26.227], [9.57, 1.276, 21.605], [0.413, 10.29, 22.226], [6.473, 7.786, 22.067], [4.911, 8.063, 20.674], [10.281, 5.584, 18.119], [0.273, 4.436, 16.647], [6.276, 3.042, 21.516], [0.867, 9.654, 18.996], [4.408, 9.98, 19.758], [4.947, 9.526, 11.249], [3.341, 6.425, 22.655], [4.285, 1.229, 21.19], [3.714, 3.379, 16.546], [10.484, 3.8, 19.773], [8.858, 2.282, 19.846], [5.936, 2.655, 13.378], [8.234, 8.38, 17.797], [2.553, 9.498, 16.313], [9.346, 3.278, 17.533], [1.602, 3.802, 18.232], [7.106, 6.234, 18.252], [9.496, 7.836, 15.18], [6.826, 9.139, 12.684], [5.033, 4.445, 18.661], [4.201, 3.497, 12.748], [6.207, 7.583, 17.392], [6.213, 7.69, 15.62], [9.5, 10.273, 20.125], [3.016, 9.269, 18.018], [4.265, 9.372, 15.582], [6.143, 2.49, 15.654], [6.514, 0.48, 20.258], [0.715, 9.575, 16.834], [9.144, 9.72, 15.963], [1.031, 2.886, 16.047], [1.214, 1.232, 18.39], [3.753, 4.293, 20.692], [9.713, 0.692, 14.701], [5.52, 3.662, 16.861], [2.371, 2.238, 17.451], [5.725, 9.407, 14.28], [4.501, 8.173, 13.008], [1.053, 10.559, 12.917]]}, "run_times": ["melt and quench of 2 cells with the learned potential PET-MAD, 64 runs (183 atoms): 2,363 to 5,221 s each on 4 vCPUs (AMD EPYC, Intel Xeon).", "r²SCAN relaxation in VASP, 128 runs (183 atoms): 1,918 to 6,652 s each on 16 vCPUs (AMD EPYC, Intel Xeon).", "HSE06 single point in VASP, 4 runs (183 atoms): 1,917 to 3,871 s each on 16 vCPUs (AMD EPYC)."]}